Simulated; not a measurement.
{"film": "amorphous In–Ga–Zn oxide (In:Ga:Zn = 1:3:6)", "defect": "an oxygen vacancy", "method": "Plane-wave PAW DFT in VASP 6.6.1, with the potentials In_d, Ga_d_GW, Zn, O and H, at 450 eV, in a periodic amorphous cell of about 72 metal atoms, made self-consistent at the one k-point (¼, ¼, ¼). Each run begins with a rough one in PBEsol, which in a charged cell gives a BRMIX warning, as it starts from neutral atoms. Every run is a single point at a structure that r²SCAN relaxed in our DFT code, in a cell that a learned potential had quenched. A defect's structure is a minimum from a search about one site. It needn't be the lowest there, nor its charge the stable one. The cell has one defect for about 100 O, and a uniform background cancels any charge. Its O are matched to the perfect film's by the least movement, which also names any vacant site, and a distance from the defect is from the nearest of that site and its H. The O K edge is the absorption of X-rays by one O's 1s electron, in the dipole approximation, as the mean of three polarisations. The cell is made self-consistent, without spin, with a whole 1s electron or half of one taken from that O and from the cell, in the meta-GGA r²SCAN or LAK. With that density held, the empty levels are found at four special k-points. A line's energy is its level, plus the cost in total energy of the whole hole in the same functional, plus one constant for each method, which puts crystalline ZnO's highest peak at 537.6 eV, the median of seven published spectra, which span 1.1 eV. Lines are Gaussians, 1 eV wide at half height, and there are no vibrations or excitations of a second electron. Everything is for 528 to 548 eV. The edge is where the cross-section first reaches 0.25 Mb, the mean energy is weighted by it, and a peak is a maximum that stands out by 3% of the highest. An initial-state shift is the depth of r²SCAN's 1s level with no hole, less the mean in the perfect cell. For that, the levels of the half of the atoms that lie furthest from the defect are aligned with the perfect cell's. The O is the hydroxyl's, or at a vacancy the one within 4 Å whose level the vacancy changes most, up or down. It's compared with the O at the same site of the perfect film. A film's spectrum would be the mean over all its O. In, Ga and Zn count as bonded to O within 2.65, 2.35 and 2.5 Å, and to H within 2.45, 2.2 and 2.25, and H to O within 1.3.", "film's_making": "The film is modelled by 8 cubic, periodic and stoichiometric cells of 154 atoms, with no surface and no hydrogen of their own. A learned potential cooled each from a melt, at 10 K/ps from 1,900 to 700 K, at no pressure. r²SCAN relaxed the cells to zero pressure, though a cube keeps a shear stress of about 1 GPa, and aged them: it put a vacancy (neutral, and +2) or a proton at each O, or a hydride beside each metal atom, relaxed, undid that and relaxed again, and kept any form that was over 0.04 eV lower with no O–O or metal–metal bond. A wider search can still find lower ones. A sputtered or ALD film isn't made so, and its structure may differ.", "known_errors": "At three sites in r²SCAN with a whole hole, a 3×3×3 mesh in place of the four k-points changed the cross-section by 1% on average, and moved the edge and peaks by at most 0.1 eV, though a faint peak can come or go. No larger cell was tried, and no second code has repeated a spectrum.", "lab_check": "Six measured peaks of crystalline β-Ga₂O₃, In₂O₃ and Mg(OH)₂ were compared with our nearest ones. On the scale that we had fixed beforehand, from the highest peaks of ZnO and MgO, r²SCAN's with a whole hole were 1.0 eV off on average, or 30% of the peaks' spacing, which misses our bar of 15%. That matched different peaks of MgO, so after seeing the spectra we set the scale here on ZnO alone. On it the miss is 0.5 eV (15%) with a whole hole in either functional, which is no fresh test. Half a hole does as well on the oxides, but gives no separate first peak in the hydroxide. The heights weren't checked, and we found no measured spectrum of a film like these or of a defect.", "series": "O K edges: oxygen vacancies in amorphous In–Ga–Zn oxide (In:Ga:Zn = 1:3:6)", "cell": {"name": "cell 6, site 124", "atoms_with_no_defect": "In7 Ga21 Zn42 O84", "side_Å": 12.43, "film's_density_g/cm³": 5.44}, "charge": "0", "metals_about_the_vacant_site_in_the_perfect_film": "GaZn2", "atoms_within_4_Å_of_the_defect_or_described_below,_by_their_numbers_in_this_cell,_xyz_in_Å": "the vacant site: 0.00 0.00 0.00; Zn 31: -0.99 0.33 0.78; Ga 7: 1.28 -0.83 0.53; O 132: -2.21 1.05 -0.58; O 114: 2.31 -0.35 -1.01; Ga 21: 2.02 1.42 -1.37; Zn 61: -1.30 1.11 -2.29; O 152: 1.71 2.45 0.14; O 141: 0.65 1.52 -2.58; O 74: -2.51 -1.06 1.52; O 99: 2.59 -0.25 1.87; O 77: -1.61 1.72 2.20; O 116: 1.78 -2.65 0.51; O 148: -0.42 -2.67 1.85; Zn 46: 2.26 1.68 1.86; O 117: -0.99 -0.63 -3.20; Zn 49: -1.32 -1.45 3.03; O 147: -1.66 -3.17 -0.95; Zn 39: -3.73 -0.02 0.02; Zn 40: 0.22 -3.73 -0.08; Zn 51: -2.20 -2.91 0.96; Zn 50: 0.82 -0.07 -3.73; Ga 14: -0.43 1.48 3.55; Zn 59: -0.93 -2.60 -2.81; Zn 48: 0.32 3.95 0.33", "O": "atom 99", "is": "the most changed O within 4 Å", "neighbours_(and_how_many_O_each_metal_has)": "Zn at 1.95 Å (4 O), Ga at 1.96 Å (3 O), Zn at 1.98 Å (4 O), In at 2.21 Å (5 O)", "from_the_defect_Å": 3.21, "in_the_perfect_film": "Ga at 1.85 Å (4 O), Zn at 1.90 Å (4 O), Zn at 1.91 Å (4 O)", "moved_from_there_Å": 0.19, "initial-state_shift_in_r²SCAN_eV": 0.19, "of_which_the_change_from_the_perfect_film_eV": 0.54, "absorption_in_the_perfect_film": {"cross-section_in_Mb_at_every_0.5_eV_from_528_eV": {"r²SCAN, whole hole": "0.00 0.00 0.00 0.00 0.00 0.01 0.03 0.09 0.21 0.36 0.47 0.59 0.74 0.76 0.78 0.94 1.04 1.16 1.22 1.06 0.79 0.65 0.59 0.55 0.55 0.57 0.55 0.46 0.35 0.30 0.30 0.31 0.31 0.30 0.31 0.32 0.35 0.40 0.40 0.37 0.36", "r²SCAN, half a hole": "0.00 0.00 0.00 0.00 0.01 0.03 0.07 0.16 0.26 0.33 0.40 0.51 0.60 0.65 0.71 0.80 0.96 1.26 1.48 1.33 1.07 0.90 0.78 0.74 0.75 0.79 0.75 0.60 0.46 0.42 0.40 0.39 0.37 0.36 0.37 0.39 0.44 0.45 0.42 0.41 0.40", "LAK, whole hole": "0.00 0.00 0.00 0.00 0.00 0.01 0.03 0.10 0.24 0.38 0.47 0.58 0.73 0.72 0.78 0.98 1.06 1.14 1.15 0.96 0.73 0.61 0.55 0.53 0.54 0.56 0.53 0.44 0.34 0.29 0.28 0.29 0.30 0.30 0.31 0.32 0.35 0.39 0.39 0.36 0.35"}, "peaks_in_eV_(and_Mb)": {"r²SCAN, whole hole": "536.9 (1.23), 546.8 (0.41)", "r²SCAN, half a hole": "537.0 (1.48), 540.5 (0.79), 546.3 (0.46)", "LAK, whole hole": "536.8 (1.17), 546.7 (0.39)"}, "edge_eV": {"r²SCAN, whole hole": 532.12, "r²SCAN, half a hole": 531.95, "LAK, whole hole": 532.03}, "mean_energy_eV": {"r²SCAN, whole hole": 538.66, "r²SCAN, half a hole": 539.0, "LAK, whole hole": 538.61}}, "absorption_with_the_defect": {"cross-section_in_Mb_at_every_0.5_eV_from_528_eV": {"r²SCAN, whole hole": "0.00 0.00 0.00 0.00 0.00 0.00 0.03 0.08 0.19 0.33 0.53 0.72 0.80 0.83 0.90 1.01 1.01 0.94 0.96 1.03 0.97 0.81 0.66 0.58 0.57 0.54 0.50 0.47 0.42 0.35 0.30 0.29 0.28 0.27 0.26 0.28 0.32 0.36 0.39 0.38 0.37", "r²SCAN, half a hole": "0.00 0.00 0.00 0.00 0.01 0.02 0.07 0.14 0.23 0.35 0.50 0.64 0.75 0.82 0.90 1.00 0.98 1.02 1.20 1.31 1.19 0.97 0.81 0.78 0.79 0.78 0.73 0.64 0.52 0.44 0.39 0.36 0.33 0.31 0.33 0.35 0.40 0.43 0.42 0.41 0.41", "LAK, whole hole": "0.00 0.00 0.00 0.00 0.00 0.01 0.03 0.10 0.20 0.35 0.53 0.68 0.76 0.82 0.90 1.01 1.00 0.90 0.93 0.98 0.91 0.75 0.62 0.56 0.55 0.52 0.48 0.45 0.41 0.34 0.30 0.28 0.27 0.26 0.25 0.28 0.32 0.36 0.37 0.37 0.36"}, "peaks_in_eV_(and_Mb)": {"r²SCAN, whole hole": "535.8 (1.03), 537.5 (1.03)", "r²SCAN, half a hole": "537.4 (1.31)", "LAK, whole hole": "535.7 (1.02), 537.5 (0.98)"}, "edge_eV": {"r²SCAN, whole hole": 532.24, "r²SCAN, half a hole": 532.1, "LAK, whole hole": 532.18}, "mean_energy_eV": {"r²SCAN, whole hole": 538.55, "r²SCAN, half a hole": 538.81, "LAK, whole hole": 538.52}}, "change_from_the_perfect_film_eV": {"edge": {"r²SCAN, whole hole": 0.12, "r²SCAN, half a hole": 0.15, "LAK, whole hole": 0.15}, "mean energy": {"r²SCAN, whole hole": -0.11, "r²SCAN, half a hole": -0.19, "LAK, whole hole": -0.09}}, "run_times": ["r²SCAN ground state, with core levels and field gradients, in VASP, 2 runs (153 to 154 atoms): 434 to 533 s each on 16 vCPUs (Intel Xeon).", "r²SCAN single point with a core hole, and its absorption at that density, in VASP, 2 runs (153 to 154 atoms): 1,023 to 1,261 s each on 16 vCPUs (AMD EPYC).", "r²SCAN single point with half a core hole, and its absorption at that density, in VASP, 2 runs (153 to 154 atoms): 1,186 to 1,452 s each on 16 vCPUs (AMD EPYC, Intel Xeon).", "LAK single point with a core hole, and its absorption at that density, in VASP, 2 runs (153 to 154 atoms): 1,508 to 1,800 s each on 16 vCPUs (Intel Xeon).", "LAK ground state, with core levels and field gradients, in VASP, 2 runs (153 to 154 atoms): 603 to 616 s each on 16 vCPUs (AMD EPYC)."]}